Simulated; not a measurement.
{"formula": "ZnC8O4F4·4H2O", "space_group": "P-1", "property": "electric field gradients and quadrupole couplings", "method": {"name": "r²SCAN+rVV10", "program": "dft", "known_error": "In our tests on 74 crystals, 83 quadrupole couplings of various elements lay typically 10% from the measured ones, and within 25% four times in five, though small ones can be far off."}, "notes": ["The gradients are for atoms at rest. Vzz is the tensor's principal value of largest size. A coupling is the size of eQVzz/h, for the isotope's tabulated quadrupole moment Q (Stone, IAEA, INDC(NDS)-0833, 2021). A site's number counts its element's sites in the structure's order.", "Our tests had no ²H. Where water or a CH₃, NH₃ or NH₄ group turns, a measured coupling is an average, and can be far smaller.", "The remaining notes are on the crystal's structure and ground state.", "The gap in r²SCAN+rVV10 is typically 20 to 30% too narrow, by our tests."], "caution": "Some of these results are doubtful; see the notes after them.", "structure": {"cell": {"a": 5.04, "b": 6.481, "c": 8.954, "alpha": 73.26, "beta": 91.04, "gamma": 74.15}, "sites": [["Zn", "1a", 0, 0, 0], ["H", "2i", 0.1604, 0.1773, 0.209], ["H", "2i", 0.1853, 0.5916, 0.0847], ["H", "2i", 0.3138, 0.6596, 0.9277], ["H", "2i", 0.4225, -0.0049, 0.1815], ["C", "2i", 0.1843, 0.3673, 0.7638], ["C", "2i", 0.3421, 0.438, 0.6265], ["C", "2i", 0.3838, 0.3272, 0.513], ["C", "2i", 0.4593, 0.6134, 0.6087], ["O", "2i", 0.0204, 0.5201, 0.8052], ["O", "2i", 0.2283, 0.1586, 0.8269], ["O", "2i", 0.2207, 0.0366, 0.1837], ["O", "2i", 0.2927, 0.6925, 0.0263], ["F", "2i", 0.2669, 0.165, 0.5168], ["F", "2i", 0.4297, 0.7276, 0.7135]], "relaxed_in": "r²SCAN+rVV10", "starting_structure": "a measured one from the Crystallography Open Database"}, "values": {"sites": {"Zn": {"Vzz_1e21_V_per_m2": 2.58, "asymmetry": 0.34, "Vzz_axis": "towards a neighbouring O", "isotope": "67Zn", "quadrupole_coupling_size_MHz": 7.62, "highest_NQR_line_MHz": 2.24}, "H1": {"Vzz_1e21_V_per_m2": 3.79, "asymmetry": 0.12, "isotope": "2H", "quadrupole_coupling_size_MHz": 0.262, "highest_NQR_line_MHz": 0.204}, "H2": {"Vzz_1e21_V_per_m2": 2.65, "asymmetry": 0.14, "isotope": "2H", "quadrupole_coupling_size_MHz": 0.183, "highest_NQR_line_MHz": 0.143}, "H3": {"Vzz_1e21_V_per_m2": 4.1, "asymmetry": 0.08, "isotope": "2H", "quadrupole_coupling_size_MHz": 0.283, "highest_NQR_line_MHz": 0.218}, "H4": {"Vzz_1e21_V_per_m2": 3.4, "asymmetry": 0.12, "isotope": "2H", "quadrupole_coupling_size_MHz": 0.235, "highest_NQR_line_MHz": 0.184}, "C1": {"Vzz_1e21_V_per_m2": 3.3, "asymmetry": 0.08}, "C2": {"Vzz_1e21_V_per_m2": 1.29, "asymmetry": 0.12}, "C3": {"Vzz_1e21_V_per_m2": 3.8, "asymmetry": 0.74}, "C4": {"Vzz_1e21_V_per_m2": 4.25, "asymmetry": 0.62}, "O1": {"Vzz_1e21_V_per_m2": -12.4, "asymmetry": 0.63, "isotope": "17O", "quadrupole_coupling_size_MHz": 7.66, "highest_NQR_line_MHz": 2.16}, "O2": {"Vzz_1e21_V_per_m2": -11.2, "asymmetry": 0.85, "isotope": "17O", "quadrupole_coupling_size_MHz": 6.91, "highest_NQR_line_MHz": 1.87}, "O3": {"Vzz_1e21_V_per_m2": -14.0, "asymmetry": 0.73, "isotope": "17O", "quadrupole_coupling_size_MHz": 8.66, "highest_NQR_line_MHz": 2.4}, "O4": {"Vzz_1e21_V_per_m2": -11.7, "asymmetry": 0.92, "isotope": "17O", "quadrupole_coupling_size_MHz": 7.22, "highest_NQR_line_MHz": 1.93}, "F1": {"Vzz_1e21_V_per_m2": 28.8, "asymmetry": 0.17}, "F2": {"Vzz_1e21_V_per_m2": 28.4, "asymmetry": 0.12}}}, "ground_state": {"method": "r²SCAN+rVV10", "program": "dft", "energy_above_hull_meV_per_atom": 202, "magnetic_order": "none"}, "notes_on_the_results": {"notes": ["Where the asymmetry is near 1, Vzz's sign and axis say little.", "The remaining notes are on the crystal's structure and ground state.", "Its volume ends 8% smaller than in the measured structure from which it began. The calculation leaves out thermal and zero-point expansion."]}, "run_times": {"this_property": ["r²SCAN+rVV10 single point with electric field gradients (29 atoms, 160 k-points): 16 s on 16 vCPUs (AMD EPYC)."]}}